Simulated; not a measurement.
{"molecule": "Ta(SH)3", "what": "The cross section and rate for the ionisation of tris(sulfanyl)tantalum by electrons, with its polarisability, in the gas", "formula": "H3S3Ta", "ligands": {"SH": "sulfanyl"}, "about": "Each species is calculated as one molecule in vacuum, in its lowest form found. Molecules are chosen to fill series, and some have never been made.", "note": "Ta(SH)3 has 3 further Ta–H contacts at a bonding distance (2.16, 2.17, 2.18 Å).", "series": ["The ions of M(SH)3, in the gas", "The ions of TaX3, in the gas", "The ions of Ta(SH)ₙ, in the gas"], "method": {"structure": "The lowest form found of the neutral, a singlet, from starts that the learned potential OrbMol-v2 proposed. It was relaxed in ωB97X-D3(BJ), in PySCF.", "cross_section": "The binary-encounter-Bethe (BEB) model of Kim and Rudd (Phys. Rev. A 50, 3954), a formula with no fitted constant, on the binding and kinetic energies of Hartree–Fock orbitals from PySCF 2.15.1. Those are in def2-TZVP. The level with the largest share (99%) of the orbital that ωB97X-D3(BJ)'s ion lacks is moved to ωB97M-V's vertical ionisation energy, as is any that lies above that, and the others keep Hartree–Fock's energies, which are often too deep. The rates depend strongly on those levels, so they're rougher than the peak. It's the total over all the ions that a collision gives, but leaves out excitation followed by autoionisation. Orbitals of like energies are listed together. Atoms beyond Ne have that basis uncontracted, and SBKJC core potentials, after Huo and Kim (Chem. Phys. Lett. 319, 576). Ionisation from those cores is left out.", "on_G₀W₀'s_levels": "The same sum, on ωB97X-D3(BJ)'s orbitals in that basis, with their binding energies from PySCF's G₀W₀ (density-fitted, by analytic continuation), and with no level moved. Each estimates a band of the photoelectron spectrum, without spin–orbit coupling, though beyond about 20 eV a real band often breaks up into satellites. Levels that DFT puts deeper than 40 eV only keep DFT's energies, and are marked so. A level's make-up is Löwdin's, in the free atoms' orbitals.", "dipole_and_polarisability": "ωB97M-V without its VV10 term, in PySCF, with all electrons in x2c-TZVPPall and diffuse functions. The polarisability is the electronic part alone, from the dipole in small static fields."}, "checks_against_measurements": ["On 1 measured peak cross section of a transition metal's compound, BEB on Hartree–Fock's levels is off by 0.30 Å² (2.0%), but that is too few to judge. BEB on G₀W₀'s levels is off by 9.7%.", "The rates, and the cross sections away from the peak, aren't checked.", "On 23 measured first photoelectron bands of transition metals' compounds (mostly closed shells), G₀W₀ is off by a mean of 0.25 eV (2.6%) and at most 0.7 eV, which passes the limit of 5% that was set beforehand. Their deeper levels aren't checked.", "On 16 measured polarisabilities (of hydrides, halides, three metallocenes and OsO4), ωB97M-V is off by a mean of 0.31 Å³ (3.6%), which passes the limit of 6% that was set beforehand, as do its trends. It had no case like this one, so this counts as unchecked."], "doubts": ["Some of these results are doubtful; see the notes after them."], "vertical_ionisation_energy_eV": {"ωB97M-V": 7.77, "PBE0-D3(BJ)": 7.68, "r²SCAN-D4": 7.67, "B2GP-PLYP-D3(BJ)": 7.75, "CCSD(T)": 7.82}, "Hartree–Fock_orbitals_[binding_eV,kinetic_eV,electrons]": [[8.4, 28.5, 2, "moved to the ionisation energy"], [10.3, 19.0, 2], [11.3, 19.0, 4], [12.6, 22.1, 4], [13.2, 21.4, 2], [15.4, 18.0, 6], [26.2, 14.0, 4], [26.9, 12.3, 2], [50.5, 46.2, 6], [89.4, 35.9, 2]], "BEB_cross_section_Å²": {"8 eV": 0.0566, "10 eV": 0.588, "12 eV": 1.52, "15 eV": 3.91, "20 eV": 8.05, "30 eV": 12.9, "50 eV": 16.1, "70 eV": 16.3, "100 eV": 15.3, "200 eV": 11.5, "500 eV": 6.51, "1000 eV": 3.89}, "its_peak": {"eV": 62, "Å²": 16.4}, "BEB_rate_coefficient_for_Maxwellian_electrons_m³_per_s": {"kT = 2 eV": {"value": 8.9e-16, "with_the_methods'_highest_and_lowest_ionisation_energies": [8.7e-16, 9.3e-16]}, "kT = 3 eV": {"value": 5.6e-15, "with_the_methods'_highest_and_lowest_ionisation_energies": [5.6e-15, 5.8e-15]}, "kT = 5 eV": {"value": 3.1e-14, "with_the_methods'_highest_and_lowest_ionisation_energies": [3e-14, 3.1e-14]}, "kT = 10 eV": {"value": 1.4e-13, "with_the_methods'_highest_and_lowest_ionisation_energies": [1.4e-13, 1.4e-13]}}, "on_G₀W₀'s_levels": {"G₀W₀_levels_[binding_eV,kinetic_eV,electrons,make-up]": [[7.5, 27.7, 2, "69% Ta 5d"], [9.9, 19.3, 2, "99% S 3p"], [10.7, 19.7, 4, "96% S 3p"], [11.7, 22.7, 4, "66% S 3p, 30% Ta 5d"], [12.3, 21.2, 2, "76% S 3p"], [14.5, 18.3, 6, "51% S 3p, 25% H 1s"], [22.3, 14.0, 4, "73% S 3s"], [22.7, 12.4, 2, "65% S 3s"], [45.9, 46.2, 6, "98% Ta 5p", "DFT's"], [80.3, 36.5, 2, "98% Ta 5s", "DFT's"]], "BEB_cross_section_Å²": {"8 eV": 0.142, "10 eV": 0.75, "12 eV": 2.08, "15 eV": 5.04, "20 eV": 9.6, "30 eV": 15.0, "50 eV": 18.2, "70 eV": 18.3, "100 eV": 17.0, "200 eV": 12.7, "500 eV": 7.11, "1000 eV": 4.23}, "its_peak": {"eV": 60, "Å²": 18.4}, "BEB_rate_coefficient_for_Maxwellian_electrons_m³_per_s": {"kT = 2 eV": 1.2e-15, "kT = 3 eV": 7.2e-15, "kT = 5 eV": 3.7e-14, "kT = 10 eV": 1.6e-13}, "agreement": "Its first level, at 7.50 eV, is 3% below ωB97M-V's vertical ionisation energy without its spin–orbit shift. Its peak is 12% above that on Hartree–Fock's levels, and its rate at kT = 3 eV is 28% above theirs."}, "in_ωB97M-V": {"dipole_moment_D": 0.38, "mean_polarisability_Å³": 16.8}, "atoms_in_ωB97X-D3(BJ)_Å": "Ta 0.000 0.000 0.000; S -1.419 1.770 0.308; H -0.347 1.773 1.214; S -0.315 -1.905 1.217; H -1.071 -1.878 0.028; S 1.830 0.259 -1.343; H 0.677 -0.107 -2.061", "notes_on_the_results": {"doubts": ["The methods disagree on the spin of Ta(SH)3: the triplet is lower in PBE0-D3(BJ) and r²SCAN-D4, by up to 0.10 eV. The relaxed Ta(SH)3 is taken as the singlet in every method."]}, "run_times": ["ωB97X-D3(BJ) relaxations of a neutral species, with its vibrations, and its single points in four functionals and with spin–orbit coupling, and its ions at that structure, its Hartree–Fock orbitals and its dipole in small fields, in PySCF (7 atoms): 1,530 s on 8 vCPUs (AMD EPYC).", "a repeat of a neutral's Hartree–Fock orbitals, in PySCF (7 atoms): 14 s on 16 vCPUs (AMD EPYC).", "ωB97X-D3(BJ) single points of a neutral and its cation, with the neutral's Hartree–Fock orbitals and G0W0 levels, in PySCF (7 atoms): 45 s on 4 vCPUs (AMD EPYC)."]}